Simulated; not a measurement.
{"formula": "GeS", "space_group": "Pnma", "property": "relaxed structure and ground state", "method": {"name": "RPBE", "program": "dft", "in_general": "The crystal is relaxed with density functional theory in a plane-wave PAW code, using RPBE, a GGA functional, with spin. DFT starts from a learned potential's guess (PET-MAD or PET-OMat) where that lies near the starting structure, and from the starting structure too where the guess goes far. A few collinear magnetic orders are tried wherever a moment survives, and the relaxation keeps the starting symmetry unless such an order lowers it. All this is at 0 K, for perfectly ordered crystals, without zero-point energy, spin–orbit coupling, a Hubbard U or long-range dispersion forces."}, "caution": "Some of these results are doubtful; see the notes after them.", "structure": {"cell": {"a": 15.118, "b": 3.615, "c": 4.942}, "sites": [["Ge", "4c", 0.1636, 0.25, 0.1757], ["S", "4c", 0.3166, 0.25, 1.0051]], "relaxed_in": "RPBE", "starting_structure": "a measured one from the Crystallography Open Database", "before_relaxation": {"space_group": "Pnma", "cell": {"a": 10.47, "b": 3.641, "c": 4.297}, "sites": [["Ge", "4c", 0.122, 0.25, 0.127], ["S", "4c", 0.3491, 0.25, 0.9989]]}}, "values": {"volume_Å3_per_atom": 33.76, "density_g_per_cm3": 2.57, "formation_energy_eV_per_atom": -0.234, "band_gap_eV": 1.76, "least_direct_gap_eV": 1.76, "magnetic_order": "none"}, "measured": ["Measured at an unlisted temperature: a = 10.470 Å, b = 3.641 Å and c = 4.297 Å (Bissert and Hesse, Acta Crystallographica B 34, 1322, 1978; COD 2107064). The relaxed volume is 64.9% larger. In the measured cell, the relaxed fractional coordinates put every atom within 0.49 Å of its measured place."], "notes_on_the_results": {"notes": ["Relaxed GeS: space group Pnma, 8 atoms in the primitive cell, 33.76 Å³ per atom, 2.57 g/cm³", "Neighbours: Ge has 3 S (2 at 2.45 and 1 at 2.46 Å) [GeS₃ trigonal pyramid]. S has 3 Ge (2 at 2.45 and 1 at 2.46 Å). The shortest Ge–Ge distance is 3.62 Å.", "The strongest bonds, judged by their lengths, form layers, and the shortest contact between those is Ge–S at 5.48 Å.", "DFT ends in this structure from a learned potential's guess, which lay near the starting structure.", "Formation energy: −0.234 eV per atom, from Ge (space group Fd-3m) and orthorhombic S₈ (space group Fddd).", "Magnetism: no moments survive from a start with parallel spins.", "Band gap (RPBE): 1.76 eV, direct, at Γ."], "on_the_method": {"caveats": ["Its layers, chains or molecules are all but unbound in this functional, so its volume probably depends on where the relaxation stopped."]}}, "run_times": {"this_calculation": ["RPBE single point (8 atoms, 60 k-points, spin-polarised): 6 s on 4 vCPUs (Intel Xeon).", "RPBE relaxation, unconverged (8 atoms, 60 k-points, 30 steps): 59 s on 4 vCPUs (Intel Xeon).", "RPBE relaxation, 2 runs (8 atoms): 5 s (40 k-points, 2 steps) and 99 s (144 k-points, 6 steps) on 4 vCPUs (Intel Xeon).", "RPBE single point with band energies, 2 runs (8 atoms, 40 k-points): 3 s (bands at 4 k-points) and 7 s (bands at 52 k-points) on 4 vCPUs (Intel Xeon).", "Together these used 12 vCPU-minutes."]}}